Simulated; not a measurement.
{"formula": "CeCr(AsO4)2", "space_group": "P-3", "property": "orbital make-up of the electronic states", "method": {"name": "r²SCAN+U (U = 1 eV on Ce and 1 eV on Cr), with Löwdin's projections of the states", "program": "dft", "known_error": "We haven't tested it with a U on an f shell, and without a U another choice of orbitals often changes a share by 10 to 60% of itself, and typically moves a centre by 0.1 eV, or by 0.3 for an early metal's d and 0.7 for a metal's p."}, "notes": ["The DFT code projects the states on free atoms' orbitals, made orthogonal by Löwdin's method, and our own script averages over energy, so counts and shares are approximate.", "A shell's centre is the mean energy of the middle 80% of its filled states, over all its element's atoms, and its marks are the means around their 10% and 90% points. Its count includes its share of the bonds, so a formally empty shell has one too.", "What a shell has below the lowest energy that is counted, as in the 2s bands of N, O and F, is left out, so its count can be short.", "Energies are from the valence-band top, and states are counted down to −12 eV, or −17 for As 4s. A shell may have gaps between its marks, so its centre is a mean and needn't be a level. Weight in a distant band can pull a mark far out, and the centre too.", "The U lowers the filled states of the shell that it acts on and raises the empty ones, so these figures depend on its size.", "The shares of the highest filled and the lowest empty state are means over any states that are degenerate with them. Those within 0.3 eV can differ, since a flatter band nearby can outweigh that state.", "Most metals' empty p shells aren't projected on, so their neighbours' counts and shares take in part of that weight.", "The d shell of Ce is wide enough to take in part of the neighbours' states, so its weight in the filled states can be too high.", "These states are calculated without spin–orbit coupling, which would split Ce 4f.", "The remaining notes are on the crystal's structure and ground state.", "In our tests on oxides, the gap in r²SCAN with a U missed measured ones by 0.5 eV on average, and was about as often too wide as too narrow.", "r²SCAN+U can choose the wrong magnetic order, or give one to a crystal that really has none.", "With a U, an order of the d orbitals can distort a crystal far more than it really does."], "caution": "The crystal's structure or ground state is in some doubt; see the notes after the results.", "structure": {"cell": {"a": 5.051, "c": 6.92}, "sites": [["Ce", "1a", 0, 0, 0], ["Cr", "1b", 0, 0, 0.5], ["As", "2d", "1/3", "2/3", 0.2528], ["O", "2d", "1/3", "2/3", 0.0105], ["O", "6g", 0.0485, 0.3162, 0.3159]], "relaxed_in": "r²SCAN+U (U = 1 eV on Ce and 1 eV on Cr)", "starting_structure": "a calculated one from the Alexandria database"}, "values": {"filled_shells": {"Ce 5d": {"electrons_per_atom": 1.0, "centre_eV": -3.89, "lower_mark_eV": -6.7, "upper_mark_eV": -2.0}, "Ce 4f": {"electrons_per_atom": 1.2, "centre_eV": -0.13, "lower_mark_eV": -2.1, "upper_mark_eV": 0.0}, "Cr 3d": {"electrons_per_atom": 4.0, "centre_eV": -2.78, "lower_mark_eV": -6.5, "upper_mark_eV": -0.9}, "As 4s": {"electrons_per_atom": 0.5, "centre_eV": -9.75, "lower_mark_eV": -10.1, "upper_mark_eV": -7.4}, "As 4p": {"electrons_per_atom": 1.2, "centre_eV": -6.08, "lower_mark_eV": -7.2, "upper_mark_eV": -3.6}, "O 2p": {"electrons_per_atom": 4.9, "centre_eV": -3.82, "lower_mark_eV": -7.2, "upper_mark_eV": -2.0}}, "shares_within_0.3_eV_of_the_valence_band_top_percent": {"Ce 4f": 99, "O 2p": 1}, "shares_within_0.3_eV_of_the_conduction_band_bottom_percent": {"Ce 4f": 98, "O 2p": 1}, "shares_of_the_highest_filled_state_percent": {"Ce 4f": 99, "O 2p": 1}, "shares_of_the_lowest_empty_state_percent": {"Ce 4f": 99, "O 2p": 1}, "other_spins_edge_below_the_valence_band_top_eV": 1.58, "other_spins_edge_above_the_conduction_band_bottom_eV": 0.85, "top_and_bottom_have_opposite_spins": false}, "ground_state": {"method": "r²SCAN+U", "program": "dft", "energy_above_hull_meV_per_atom": 75, "magnetic_order": "ferromagnetic", "kind_of_order_is_decided_in_this_method": false}, "notes_on_the_results": {"notes": ["The remaining notes are on the crystal's structure and ground state.", "The crystal's relaxation moved far from the starting structure.", "The crystal's relaxation began in space group P-3m1 with 12 atoms in the primitive cell, and didn't keep that symmetry.", "The magnetic order is undecided, since the lowest states are too close to rank with confidence.", "The electrons with a U may settle in several states, and this is the lowest that a search found in this cell."]}, "run_times": {"this_property": ["r²SCAN+U single point with density of states (12 atoms, 144 k-points, 1,352-point k-mesh for the density of states, spin-polarised): 49 s on 16 vCPUs (Intel Xeon)."]}}